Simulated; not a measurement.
{"formula": "Rb3Ba2PuO6", "space_group": "C2/m", "property": "electric field gradients and quadrupole couplings", "method": {"name": "r²SCAN+U (U = 1 eV on Pu)", "program": "dft", "known_error": "In our tests on 74 crystals, none a known magnet or with a U, 83 quadrupole couplings lay typically 10% from the measured ones, but small ones can be far off, and in four salts with nearly degenerate d orbitals Fe's Mössbauer splittings were mostly 1.6 to 3 times too large."}, "notes": ["The gradients are for atoms at rest. Vzz is the tensor's principal value of largest size. A coupling is the size of eQVzz/h, for the isotope's tabulated quadrupole moment Q (Stone, IAEA, INDC(NDS)-0833, 2021). A site's number counts its element's sites in the structure's order.", "Spin–orbit coupling is left out, which can move the gradients at and beside Pu. In our tests it moved some heavy elements' by next to nothing, and Bi's in Bi₂Se₃ by over half.", "The gradients are those of the magnetic state, whose order, uneven filling of the orbitals or slight distortion can give a site a gradient or an asymmetry that the structure's symmetry forbids. Where it makes a site's atoms differ, the largest is given. An NQR line leaves out the hyperfine field of that order, which would split it.", "The remaining notes are on the crystal's structure and ground state.", "r²SCAN+U can choose the wrong magnetic order, or give one to a crystal that really has none."], "caution": "The crystal's structure or ground state is in some doubt; see the notes after the results.", "structure": {"cell": {"a": 6.602, "b": 11.428, "c": 6.831, "beta": 108.87}, "sites": [["Rb", "2a", 0, 0, 0], ["Rb", "4g", 0, 0.3361, 0], ["Ba", "4h", 0, 0.1668, 0.5], ["Pu", "2d", 0, 0.5, 0.5], ["O", "4i", 0.2869, 0, 0.6868], ["O", "8j", 0.2, 0.3625, 0.6866]], "relaxed_in": "r²SCAN+U (U = 1 eV on Pu)", "starting_structure": "a calculated one from the Alexandria database"}, "values": {"sites": {"Rb1": {"Vzz_1e21_V_per_m2": -13.2, "asymmetry": 0.35, "Vzz_axis": "at 33° to its shortest bond (to O)", "isotope": "87Rb", "quadrupole_coupling_size_MHz": 42.6, "highest_NQR_line_MHz": 21.7}, "Rb2": {"Vzz_1e21_V_per_m2": -9.07, "asymmetry": 0.22, "Vzz_axis": "along c", "isotope": "87Rb", "quadrupole_coupling_size_MHz": 29.3, "highest_NQR_line_MHz": 14.8}, "Ba": {"Vzz_1e21_V_per_m2": 19.0, "asymmetry": 0.01, "isotope": "137Ba", "quadrupole_coupling_size_MHz": 108, "highest_NQR_line_MHz": 54.1}, "Pu": {"Vzz_1e21_V_per_m2": null}, "O1": {"Vzz_1e21_V_per_m2": 3.35, "asymmetry": 0.09, "isotope": "17O", "quadrupole_coupling_size_MHz": 2.07, "highest_NQR_line_MHz": 0.621}, "O2": {"Vzz_1e21_V_per_m2": 3.4, "asymmetry": 0.05, "isotope": "17O", "quadrupole_coupling_size_MHz": 2.1, "highest_NQR_line_MHz": 0.631}}}, "ground_state": {"method": "r²SCAN+U", "program": "dft", "energy_above_hull_meV_per_atom": 0, "magnetic_order": "ferromagnetic", "kind_of_order_is_decided_in_this_method": false}, "notes_on_the_results": {"notes": ["In 10²¹ V/m², Vzz comes out as +17.9 (asymmetry 0.01) at Pu. That isn't given as a value, since the f shell may be partly filled, and this calculation can't be relied on for which of its orbitals are filled.", "The remaining notes are on the crystal's structure and ground state.", "The ground state's moments on plutonium are the spins alone, without the orbital moments that spin–orbit coupling brings. The real moments on plutonium, and their order, may be quite different, or they may vanish.", "The magnetic order is undecided, since the lowest states are too close to rank with confidence.", "The gap depends on the order: in r²SCAN+U and on the same k-points, another state, with opposed spins and no net moment, has a gap that is 0.06 eV wider.", "The electrons with a U may settle in several states, and this is the lowest that a search found in this cell."]}, "run_times": {"this_property": ["r²SCAN+U single point with electric field gradients (12 atoms, 192 k-points, spin-polarised): 22 s on 16 vCPUs (AMD EPYC)."]}}